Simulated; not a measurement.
{"series": "Ti through monolayer 1H-WSe₂ with no defect, under biaxial tension", "what_changes": "the strain", "about": "These values are gathered from the members' own records, and the series may have further members that aren't given here. A pair of members is compared in the methods that have both. The methods disagree on it if two put it in opposite orders, each by more than any stated margin, and it's otherwise too close to tell if one is within that margin. Signs are counted likewise. A percentage is null where the mean size is within the margin. Agreement between methods doesn't show that they're right.", "quantities": [{"quantity": "the barrier for one neutral atom to pass through, from where it lands on the upper face (0 where it falls into the opening; a low one can hide a deep trap, as it leaves out the energy to get away), in eV", "methods_and_checks": ["Plane-wave PAW DFT in our DFT code, on a neutral, free-standing sheet. r²SCAN+rVV10 (in TaS₂ and NbS₂, rev-vdW-DF2) relaxed the minima and paths, which the learned potential PET-MAD-S 1.6 proposed, and the other functionals are single points at its structures. The barriers are unchecked, as we found no measured one for a metal's passage through a known opening. Against related measurements, mostly on supported sheets or bulk crystals, r²SCAN+rVV10 missed two of our marks. Taking a top under the free atom's energy plus 0.3 eV as passable, it gave 4 of 5 reported outcomes (3 of them inferred with DFT's help), but not the only one that was blocked, Au at bilayer silica. For K on graphene it gave a binding 46% (0.46 eV) stronger, and a height just over 7% lower, than those on graphite, against marks of 25% and 7%. It met our marks on 6 bond lengths in graphene's holes (1.2% off on average; 4 are EXAFS fits of N-doped carbon powders) and on adatoms' sites and magnetism (5 of 6 right, but not Co's site). The search can miss a lower path or minimum. A second one, with other random starts and twice the effort, moved 5 of 58 random cases' barriers by over 0.1 eV: one down by 0.4 eV (53%), and four up by 8 to 14%. Another learned potential led DFT to a barrier over 0.1 eV lower in 2 of 27 (by 4 to 5%), and to such a deeper minimum in 1 of 28 (by 7% of its binding). Cells about twice as large moved 10 barriers by 0.05 eV on average (1.5% of their mean, but 45% of the smallest), and their binding energies by up to 7%, though the cases that depend most on the k-mesh weren't among them. In 4 cases VASP, on the same structures, differed by up to 0.02 eV in the barrier (at most 8%) and up to 0.13 eV in the binding energy (29% of that one)."], "members": [{"member": "0%", "note": "A trap lies on the path, out of which the atom has to climb about 1.9 eV in r²SCAN+rVV10, more than the barrier from above. The highest hop stays outside the sheet, on one face, so the crossing itself is easier than the barrier. In r²SCAN+rVV10 the cell's moment is 4 μB at the upper landing and 2 at the top, so the barrier assumes that the spin changes freely on the way.", "r²SCAN+rVV10": 0.75, "HSE06+rVV10": 0.86, "rev-vdW-DF2": 0.41, "RPBE": 0.43}, {"member": "2%", "note": "A trap lies on the path, out of which the atom has to climb about 1.7 eV in r²SCAN+rVV10, more than the barrier from above. In r²SCAN+rVV10 the cell's moment is 4 μB at the upper landing and 0 at the top, so the barrier assumes that the spin changes freely on the way.", "r²SCAN+rVV10": 0.49, "HSE06+rVV10": 0.62, "rev-vdW-DF2": 0.16, "RPBE": 0.36}, {"member": "4%", "note": "A trap lies on the path, out of which the atom has to climb about 2.3 eV in r²SCAN+rVV10, more than the barrier from above. A negative barrier means that those single points put the top's structure under the landing's, so that they show no barrier at that structure. In r²SCAN+rVV10 the cell's moment is 2 μB at the upper landing and 0 at the top, so the barrier assumes that the spin changes freely on the way. The finer k-mesh moved r²SCAN+rVV10's barrier from 0.39 to 0.28 eV, so it probably depends on the cell's size too. On that mesh the guest leaves a band partly filled, which at this coverage costs an energy that a lone atom wouldn't pay.", "r²SCAN+rVV10": 0.28, "HSE06+rVV10": 0.48, "rev-vdW-DF2": -0.16, "RPBE": 0.0}, {"member": "6%", "note": "A trap lies on the path, out of which the atom has to climb about 2.3 eV in r²SCAN+rVV10, more than the barrier from above. The highest hop stays outside the sheet, on one face, so the crossing itself is easier than the barrier. In r²SCAN+rVV10 the cell's moment is 2 μB at the upper landing and 4 at the top, so the barrier assumes that the spin changes freely on the way. The finer k-mesh moved r²SCAN+rVV10's barrier from 0.60 to 0.51 eV, so it probably depends on the cell's size too. On that mesh the guest leaves a band partly filled, which at this coverage costs an energy that a lone atom wouldn't pay.", "r²SCAN+rVV10": 0.51, "HSE06+rVV10": 0.59, "rev-vdW-DF2": 0.48, "RPBE": 0.44}], "agreement": {"margin": 0.1, "all methods": {"on_each_member's_sign": {"agree": 3, "disagree": 1}, "on_each_pair's_order": {"agree": 3, "disagree": 0, "too_close_to_tell": 3}}, "HSE06+rVV10 against r²SCAN+rVV10": {"on_each_member's_sign": {"agree": 4, "disagree": 0}, "on_each_pair's_order": {"agree": 5, "disagree": 0, "too_close_to_tell": 1}, "mean_difference": 0.13, "mean_absolute_difference_as_percent_of_the_mean_size": 25.6, "mean_absolute_difference_in_changes_between_members_as_percent_of_their_mean_size": 26.6}, "rev-vdW-DF2 against r²SCAN+rVV10": {"on_each_member's_sign": {"agree": 3, "disagree": 1}, "on_each_pair's_order": {"agree": 4, "disagree": 0, "too_close_to_tell": 2}, "mean_difference": -0.285, "mean_absolute_difference_as_percent_of_the_mean_size": 56.2, "mean_absolute_difference_in_changes_between_members_as_percent_of_their_mean_size": 86.7}, "RPBE against r²SCAN+rVV10": {"on_each_member's_sign": {"agree": 3, "disagree": 0, "too_close_to_tell": 1}, "on_each_pair's_order": {"agree": 3, "disagree": 0, "too_close_to_tell": 3}, "mean_difference": -0.2, "mean_absolute_difference_as_percent_of_the_mean_size": 39.4, "mean_absolute_difference_in_changes_between_members_as_percent_of_their_mean_size": 62.9}}}, {"quantity": "the atom's binding energy in the deepest minimum that was found at the opening with the sheet's atoms in their places, from the free atom (positive where it binds), in eV", "methods_and_checks": ["Plane-wave PAW DFT in our DFT code, on a neutral, free-standing sheet. r²SCAN+rVV10 (in TaS₂ and NbS₂, rev-vdW-DF2) relaxed the minima and paths, which the learned potential PET-MAD-S 1.6 proposed, and the other functionals are single points at its structures. The barriers are unchecked, as we found no measured one for a metal's passage through a known opening. Against related measurements, mostly on supported sheets or bulk crystals, r²SCAN+rVV10 missed two of our marks. Taking a top under the free atom's energy plus 0.3 eV as passable, it gave 4 of 5 reported outcomes (3 of them inferred with DFT's help), but not the only one that was blocked, Au at bilayer silica. For K on graphene it gave a binding 46% (0.46 eV) stronger, and a height just over 7% lower, than those on graphite, against marks of 25% and 7%. It met our marks on 6 bond lengths in graphene's holes (1.2% off on average; 4 are EXAFS fits of N-doped carbon powders) and on adatoms' sites and magnetism (5 of 6 right, but not Co's site). The search can miss a lower path or minimum. A second one, with other random starts and twice the effort, moved 5 of 58 random cases' barriers by over 0.1 eV: one down by 0.4 eV (53%), and four up by 8 to 14%. Another learned potential led DFT to a barrier over 0.1 eV lower in 2 of 27 (by 4 to 5%), and to such a deeper minimum in 1 of 28 (by 7% of its binding). Cells about twice as large moved 10 barriers by 0.05 eV on average (1.5% of their mean, but 45% of the smallest), and their binding energies by up to 7%, though the cases that depend most on the k-mesh weren't among them. In 4 cases VASP, on the same structures, differed by up to 0.02 eV in the barrier (at most 8%) and up to 0.13 eV in the binding energy (29% of that one)."], "members": [{"member": "0%", "note": "In r²SCAN+rVV10 a minimum with an atom of the sheet out of its place lies 0.9 eV deeper. In its deepest minimum the guest has taken the site of one W, which it has pushed 1.8 Å away. That minimum still counts, as that atom keeps at least half of its bonds.", "r²SCAN+rVV10": 1.74, "HSE06+rVV10": 1.72, "rev-vdW-DF2": 2.08, "RPBE": 1.11}, {"member": "2%", "note": "In its deepest minimum the guest has taken the site of one W, which it has pushed 1.8 Å away. That minimum still counts, as that atom keeps at least half of its bonds.", "r²SCAN+rVV10": 2.87, "HSE06+rVV10": 2.91, "rev-vdW-DF2": 3.14, "RPBE": 2.21}, {"member": "4%", "note": "In its deepest minimum the guest has taken the site of one W, which it has pushed 1.9 Å away. That minimum still counts, as that atom keeps at least half of its bonds. The finer k-mesh moved r²SCAN+rVV10's barrier from 0.39 to 0.28 eV, so it probably depends on the cell's size too. On that mesh the guest leaves a band partly filled, which at this coverage costs an energy that a lone atom wouldn't pay.", "r²SCAN+rVV10": 3.89, "HSE06+rVV10": 3.98, "rev-vdW-DF2": 4.09, "RPBE": 3.2}, {"member": "6%", "note": "In its deepest minimum the guest has opened a bond of the sheet, and pushed one W 1.7 Å from its site. That minimum still counts, as each atom keeps at least half of its bonds. The finer k-mesh moved r²SCAN+rVV10's barrier from 0.60 to 0.51 eV, so it probably depends on the cell's size too. On that mesh the guest leaves a band partly filled, which at this coverage costs an energy that a lone atom wouldn't pay.", "r²SCAN+rVV10": 4.8, "HSE06+rVV10": 5.07, "rev-vdW-DF2": 4.86, "RPBE": 3.96}], "agreement": {"margin": 0.1, "all methods": {"on_each_member's_sign": {"agree": 4, "disagree": 0}, "on_each_pair's_order": {"agree": 6, "disagree": 0}}, "HSE06+rVV10 against r²SCAN+rVV10": {"on_each_member's_sign": {"agree": 4, "disagree": 0}, "on_each_pair's_order": {"agree": 6, "disagree": 0}, "mean_difference": 0.095, "mean_absolute_difference_as_percent_of_the_mean_size": 3.2, "mean_absolute_difference_in_changes_between_members_as_percent_of_their_mean_size": 9.0}, "rev-vdW-DF2 against r²SCAN+rVV10": {"on_each_member's_sign": {"agree": 4, "disagree": 0}, "on_each_pair's_order": {"agree": 6, "disagree": 0}, "mean_difference": 0.218, "mean_absolute_difference_as_percent_of_the_mean_size": 6.5, "mean_absolute_difference_in_changes_between_members_as_percent_of_their_mean_size": 8.9}, "RPBE against r²SCAN+rVV10": {"on_each_member's_sign": {"agree": 4, "disagree": 0}, "on_each_pair's_order": {"agree": 6, "disagree": 0}, "mean_difference": -0.705, "mean_absolute_difference_as_percent_of_the_mean_size": 21.2, "mean_absolute_difference_in_changes_between_members_as_percent_of_their_mean_size": 6.5}}}]}